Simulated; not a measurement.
{"step": "COH* → CO* + H*", "face": "Ni₂Al₃(10-11)", "about": "Part of a network of reactions for the thermal atomic layer deposition of Ni2Al3 on itself. The slab was cut from the crystal at rev-vdW-DF2's lattice (a = 4.023, c = 4.895 Å), and is 8.5 Å thick, with its lowest 56% of atoms held and Al outermost. In rev-vdW-DF2 it had the lowest surface energy of 27 endings of 9 low-index faces that aren't polar, each in its smallest cell, at chemical potentials midway between those of the film's equilibria with its two neighbouring solids. In rev-vdW-DF2's tests of this slab with Cl, CO and an adatom, a finer k-mesh than the energies' moved an energy of adsorption by up to 0.01 eV (0.9%), a wider cell (where the site was the same) by 0.01 eV (0.9%), and more held layers by 0.04 eV (2.9%), where the percentages are of those energies' mean size.", "method": "Plane-wave PAW DFT in our DFT code. rev-vdW-DF2 made the structures and vibrations, from starts that learned potentials proposed, and r²SCAN+rVV10, optB88-vdW and RPBE are single points on those structures. optB88-vdW is close kin to rev-vdW-DF2, so their agreement shows little, and RPBE has no dispersion, so it binds large fragments too weakly. A star marks what is adsorbed. Each fragment is alone in its cell on a clean face, where a film that grows is crowded and rough. Energies are electronic, with no zero-point energy unless they say so. The slab is Al60Ni30, with its lowest 50 atoms held, in a cell of 1.21 nm² by 25 Å, with a dipole correction. Its k-mesh is 2×2 shifted for structures and 3×3 for energies, which are extrapolated from a Gaussian smearing of 0.2 eV. Each energy had a search for lower electronic states. rev-vdW-DF2's also tested for a magnet, and the other methods have spin only where it found one. Wavenumbers are with the slab held still, so by the reduced mass the stretch of a bond to one of its atoms is too low, by up to about half where that atom is much the lighter. Reactants and products are each at their lowest found, and apart, from runs that aren't among those timed here. Atoms count as bonded within 1.22 times the sum of their covalent radii plus 0.1 Å, and hollows of different stacking aren't told apart.", "search": "The learned potential PET-MAD began 18 scans and 40 guesses with the bonds half made, and refined the lowest, which it also tried at 24 other places. Another learned potential climbed from 32 copies of the lowest tops. DFT tried 3 of the lowest paths, and a lower one may exist. Moves between sites and conformers are taken to be faster than the step. One calculator jumped between all these structures, which is the likely cause of any warning on its trajectory's energy.", "known_errors": ["Against 15 barriers of small molecules on Ru, Rh, Ir and NiAl, derived from measurements (three are those of functionals that match molecular beams, one of them RPBE), the mean absolute error was 0.41 eV (46% of the mean size) in rev-vdW-DF2, 0.50 (55%) in r²SCAN+rVV10, 0.35 (39%) in optB88-vdW and 0.16 (18%) in RPBE. On average rev-vdW-DF2 put the 7 from the gas 0.56 eV (77%) too low, the 5 splittings on the surface 0.29 eV (31%) too low and the 3 recombinations 0.28 eV (22%) too high. In rev-vdW-DF2, 29 differences between them of over 0.2 eV (0.87 on average) were 58% off, and 86% had the right sign. So rev-vdW-DF2 missed our pass mark (0.2 eV and 25%, with differences under 50% off and 85% right in sign). RPBE met it. Trends between faces are barely tested. No measured case had a halogen, a precursor or a large ligand, or was on Mo or a silicide.", "A random 162 steps were searched again on PET-MAD alone, about three times as hard and from another seed. In rev-vdW-DF2 its top was over 0.1 eV lower (about 14% of a typical barrier) in 24, and that much higher in 11. Only 10 of the lower ones were converged saddles that lead to the products, and those were at most 0.5 eV lower.", "As a test of the program alone, VASP made r²SCAN+rVV10 single points on the same structures for 1099 steps of smaller fragments without spin. Its barriers differed from our DFT code's by a mean 0.004 eV (0.6% of their mean size), and by at most 0.03."], "outcome": "The top is a saddle that was converged on DFT's forces, with a negative curvature along its mode. DFT relaxations from its two sides gave the structures before and after it. Those could stop at 0.05 eV/Å, so either may be a shelf and no true minimum.", "top_above_the_reactants_eV": {"rev-vdW-DF2": 1.27, "r²SCAN+rVV10": 1.28, "optB88-vdW": 1.31, "RPBE": 1.43, "range": "0.16 eV, 12% of their mean size (0.04 eV without RPBE)"}, "reaction_energy_eV": {"rev-vdW-DF2": -0.61, "r²SCAN+rVV10": -0.7, "optB88-vdW": -0.71, "RPBE": -0.43, "range": "0.28 eV, 46% of their mean size (0.10 eV without RPBE)", "signs": "agree"}, "rates": {"about": "By transition-state theory, at kT/h over the highest in free energy of the top and the two sides, with no tunnelling, diffusion or count of equivalent paths. Where two fragments meet, a constant is per site, and is to be multiplied by both coverages. The adsorbate's atoms vibrate harmonically on a rigid slab, with imaginary modes and those under 50 cm⁻¹ raised to that, which understates the entropy of what is loosely bound.", "°C": [200, 300, 400], "forward": {"rev-vdW-DF2_zero_point_change_to_the_top_eV": -0.16, "rev-vdW-DF2_prefactor_over_the_top_at_300_°C_per_s": "1.3e+12", "log10_rate_constant_per_s": {"rev-vdW-DF2": [0.3, 2.4, 3.8], "r²SCAN+rVV10": [0.2, 2.3, 3.8], "optB88-vdW": [-0.1, 2.1, 3.6], "RPBE": [-1.4, 1.0, 2.6], "range": [1.7, 1.4, 1.2], "range_without_RPBE": [0.4, 0.3, 0.2]}}, "backward": {"rev-vdW-DF2_zero_point_change_to_the_top_eV": -0.05, "rev-vdW-DF2_prefactor_over_the_top_at_300_°C_per_s": "7.4e+12", "log10_rate_constant_per_s": {"rev-vdW-DF2": [-6.7, -3.3, -0.8], "r²SCAN+rVV10": [-7.7, -4.1, -1.6], "optB88-vdW": [-8.2, -4.5, -1.9], "RPBE": [-6.5, -3.1, -0.7], "range": [1.7, 1.4, 1.2], "range_without_RPBE": [1.5, 1.2, 1.1]}}}, "in_rev-vdW-DF2": {"apart": {"COH*": "C to 4 Al", "CO*": "C to 4 Al; O to 2 Al", "H*": "H to 1 Al"}, "along_the_path": {"before": {"eV_against_the_top_on_the_structures_mesh": -1.22, "parting_O2–H3_Å": 0.98, "bonded": "C to 4 Al; O to 1 Al"}, "top": {"eV_against_the_top_on_the_structures_mesh": 0.0, "parting_O2–H3_Å": 1.42, "bonded": "C to 4 Al; O to 1 Al; H to 1 Al"}, "after": {"eV_against_the_top_on_the_structures_mesh": -1.0, "parting_O2–H3_Å": 2.55, "bonded": "C to 4 Al; O to 1 Al; H to 1 Ni"}}, "at_the_top": {"bonds_to_the_slab_Å": {"C1–Al(s)": [2.01, 2.04, 2.08, 2.1], "O2–Al(s)": [1.89], "H3–Al(s)": [1.94]}, "own_bonds_Å": {"C1–O2": 1.5}, "bader_charge_e": -2.85, "bader_charges_e": {"C1": -1.76, "O2": -1.05, "H3": -0.04}, "work_function_eV": {"clean": 3.87, "with_it": 4.08}, "largest_move_of_a_slab_atom_Å": 0.27, "wavenumbers_cm-1": "1326i 204 288 380 460 519 811 844 1116", "structure_Å": "C1 0.00 0.00 0.76; O2 0.93 0.77 1.65; H3 2.17 0.59 0.98; Al(s) 1.55 -1.01 -0.20; Al(s) -1.62 0.96 -0.04; Al(s) 0.92 1.74 0.04; Al(s) -0.96 -1.65 0.14"}}, "run_times": ["a search for a fragment's poses with the learned potential PET-MAD (93 atoms): 204 s on 16 vCPUs (Intel Xeon).", "a search for a step's saddles with the learned potential PET-MAD (93 atoms): 1,272 s on 16 vCPUs (AMD EPYC).", "rev-vdW-DF2 search for a saddle and its ends in our DFT code, with the learned potential PET-MAD choosing the steps (93 atoms): 873 s on 16 vCPUs (AMD EPYC).", "rev-vdW-DF2 relaxation of a slab in our DFT code (90 atoms): 31 s on 16 vCPUs (AMD EPYC).", "rev-vdW-DF2 single point on a slab in our DFT code, with a search for lower electronic states, 3 runs (90 to 93 atoms): 43 to 650 s each on 16 vCPUs (Intel Xeon).", "r²SCAN+rVV10 single point on a slab in our DFT code, with a search for lower electronic states, 2 runs (90 to 93 atoms): 135 to 155 s each on 16 vCPUs (AMD EPYC, Intel Xeon).", "optB88-vdW single point on a slab in our DFT code, with a search for lower electronic states, 2 runs (90 to 93 atoms): 32 to 57 s each on 16 vCPUs (AMD EPYC).", "RPBE single point on a slab in our DFT code, with a search for lower electronic states, 2 runs (90 to 93 atoms): 42 to 45 s each on 16 vCPUs (AMD EPYC).", "searches for saddles and their ends with a learned potential, and not DFT (93 atoms): 23 s on one shared H100.", "rev-vdW-DF2 force constants of an adsorbate by finite differences in our DFT code (93 atoms): 241 s on 16 vCPUs (AMD EPYC)."]}